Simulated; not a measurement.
{"what": "the Ge 2p XPS line, atom by atom", "series": ["the Ge 2p line in this stack, by the atom's bonds and depth, with typical atoms of the commonest and the most unlike bondings", "the core lines of Si₀.₇₅Ge₀.₂₅ on Si(001) and of stacks of the same bonding, by the alloy's share of Ge"], "stack": "Si₀.₅Ge₀.₅ on Si(001)", "model": "The clean cell has 240 atoms and is 12.2 × 12.2 Å in the plane. It repeats 17 Å of Si₀.₅Ge₀.₅ and 16 Å of Si, with no vacuum. The cell is a coherent (001) superlattice of 17 Å of Si₀.₅Ge₀.₅ and 16 Å of Si, with Si's r²SCAN lattice constant in the plane (a = 5.444 Å). The Si₀.₅Ge₀.₅ is compressed by 1.9%. The alloy is quasi-random, with nearly its mean composition in each plane, and its band edges are those of a small cell that was chosen to match larger random ones'. It was built from the ideal lattices, and r²SCAN relaxed its atoms and, with the alloy ordered, its period.", "method": "XPS binding energies by ΔSCF in VASP 6.6.1, with plane waves to 420 eV and PAW potentials, in the screened hybrid HSE06, the meta-GGA r²SCAN and the GGA PBEsol, each self-consistent. A binding energy is the total energy with one core electron taken from one atom, less the ground state's, with the atoms held. The valence electrons relax about the hole. The hole is spherical and has no spin, and the other core electrons are frozen, so there are no multiplets, spin–orbit splittings, satellites or widths. The structures were relaxed beforehand in our DFT code's HSE06. The runs have the one k-point (¼, ¼, ¼). The electron leaves the cell, and the hole's periodic images are removed by this study's own solution of Komsa and Pasquarello's model, with the layers' calculated optical permittivities. That leaves a lone hole at its nearest interface, with the thick layer on each side going on for ever, and with any layer of under 8.5 Å between them as it is. No layer has free carriers. The PAW files are Ge_d_GW and Si_GW. VASP's warning from BRMIX comes once, as a charged cell's run starts from neutral atoms' densities, and is harmless there. Where mixing didn't settle, a run went on by direct minimisation, and any error from FEXCP is that first try's.", "known_errors": "Against measurements, this study's HSE06 values (r²SCAN's at metals) were off on average by 0.32 eV (28.4%) in 55 shifts of atoms at interfaces or defects (with the right sign in 50 of the 51 of 0.3 eV or more), 0.33 eV (12.1%) in 16 shifts between layers (with the right sign in 16 of the 16 of 0.3 eV or more) and 0.42 eV (42% of a typical shift of 1 eV) in 38 lines counted from another element's or from a metal's Fermi level. Our marks are 25% with nine right signs in ten for each of the first two groups, and 0.5 eV for the third. By those, the first misses. Without GeO₂'s values, whose miss led us to change Ge's PAW file, the first group was 0.29 eV (26.6%) off, and the first misses. 49 more measured values have no calculated one. A measured peak's assignment to a bonding is itself often inferred, and some were measured on another shell, as Ga's and Ge's 3d. Of the shifts in the first two groups, Ge's 5 were 0.70 eV (39%) off, too small. As a test of the frozen core, HSE06's shifts between gas molecules were set against all-electron ΔSCF in PySCF: Ge 2p was, on average over 4 shifts, 0.04 eV (1%) too large. In r²SCAN, a cell of twice the area moved six shifts in three clean stacks by up to 0.04 eV (4% of a shift of 1 eV), and a 4 × 4 mesh of k-points by up to 0.01. A shift between two layers includes this model's interface dipole. Its error can only be judged from the band offsets, which have the functional's own error too. In our DFT code's HSE06 its barrier for holes from Si₀.₅Ge₀.₅ into Si, as a mean over its interfaces, is 0.15 eV (42%) over one laboratory's measurement.", "conventions": "A shift is positive where the binding energy is higher, and counts from a layer's mean line in the clean stack: Ge 2p from that of the Si₀.₅Ge₀.₅. A mean line is that of the layer's regular inner atoms, with their mean initial state and the mean screening of up to three of them. A shift's initial-state part is that of the core's Kohn–Sham level in the ground state, and its final-state part is the rest, which comes from how the hole is screened. Each binding energy is calculated as a difference from the same line in a gas. A shift uses no measured value. The valence edge of Si₀.₅Ge₀.₅ is its bulk's, at the layer's middle in the clean stack, in each functional's own bands, and a crystal's includes spin–orbit coupling. Its distance from this cell's last filled level is our DFT code's, with r²SCAN's for PBEsol. A measurement from the Fermi level is higher by that level's height over the edge. An IAO charge is an atom's charge in our DFT code's intrinsic atomic orbitals, in HSE06, without the hole. Atoms keep their numbers in the clean stack. A depth counts from the plane that divides two layers, which an interface's own atoms can lie on either side of. Interface 1 is the (001) interface of Si₀.₅Ge₀.₅ under Si. Interface 2 is the (001) interface of Si under Si₀.₅Ge₀.₅.", "mean_lines": [{"line": "Ge 2p", "layer": "Si₀.₅Ge₀.₅", "inner_atoms": 40, "of_which_a_hole_counts_in_the_mean": 1, "shift_eV": "the zero", "Ge 2p binding energy from the valence edge of Si₀.₅Ge₀.₅, less that of gaseous GeH₄ from the vacuum, eV": {"HSE06": -7.73, "r²SCAN": -7.6, "PBEsol": -7.36}, "standard_deviation_of_their_initial_state_shifts_in_PBEsol_eV": 0.02, "slope_of_the_layer's_initial_state_shifts_along_z_in_PBEsol_eV_per_nm": 0.0, "part of the line that is screening by the other layers, in the continuum model, eV": 0.0}], "atoms_with_a_hole": [{"atom": "Ge64", "place": "7.8 Å into the Si₀.₅Ge₀.₅ from interface 1", "bonds_angstrom": {"Si59": 2.382, "Si54": 2.387, "Ge74": 2.427, "Ge79": 2.43}, "iao_charge": -0.04, "Ge 2p shift, eV": {"HSE06": 0.0, "r²SCAN": 0.0, "PBEsol": 0.0}, "parts_of_PBEsol's_shift_eV": {"initial_state": 0.0, "final_state": 0.0}}, {"atom": "Ge110", "place": "2.1 Å into the Si₀.₅Ge₀.₅ from interface 1", "bonds_angstrom": {"Si112": 2.38, "Ge93": 2.422, "Ge100": 2.424, "Ge116": 2.427}, "iao_charge": -0.02, "Ge 2p shift, eV": {"HSE06": 0.0, "r²SCAN": 0.01, "PBEsol": 0.0}, "parts_of_PBEsol's_shift_eV": {"initial_state": 0.01, "final_state": -0.01}}, {"atom": "Ge120", "place": "0.7 Å into the Si₀.₅Ge₀.₅ from interface 1", "bonds_angstrom": {"Si109": 2.381, "Si130": 2.388, "Si124": 2.391, "Ge105": 2.425}, "iao_charge": -0.07, "Ge 2p shift, eV": {"HSE06": -0.01, "r²SCAN": 0.0, "PBEsol": -0.01}, "parts_of_PBEsol's_shift_eV": {"initial_state": -0.02, "final_state": 0.01}}, {"atom": "Ge4", "place": "0.7 Å into the Si₀.₅Ge₀.₅ from interface 2", "bonds_angstrom": {"Si240": 2.381, "Si234": 2.387, "Ge15": 2.421, "Ge19": 2.424}, "iao_charge": -0.04, "Ge 2p shift, eV": {"HSE06": -0.01, "r²SCAN": 0.0, "PBEsol": -0.01}, "parts_of_PBEsol's_shift_eV": {"initial_state": -0.01, "final_state": 0.0}}, {"atom": "Ge10", "place": "0.7 Å into the Si₀.₅Ge₀.₅ from interface 2", "bonds_angstrom": {"Si20": 2.385, "Si240": 2.392, "Si12": 2.393, "Si232": 2.396}, "iao_charge": -0.09, "Ge 2p shift, eV": {"HSE06": 0.0, "r²SCAN": 0.01, "PBEsol": 0.0}, "parts_of_PBEsol's_shift_eV": {"initial_state": -0.03, "final_state": 0.03}}, {"atom": "Ge31", "place": "4.9 Å into the Si₀.₅Ge₀.₅ from interface 2", "bonds_angstrom": {"Si41": 2.388, "Si29": 2.394, "Si21": 2.396, "Si49": 2.397}, "iao_charge": -0.09, "Ge 2p shift, eV": {"HSE06": 0.02, "r²SCAN": 0.02, "PBEsol": 0.01}, "parts_of_PBEsol's_shift_eV": {"initial_state": -0.01, "final_state": 0.02}}, {"atom": "Ge44", "place": "6.3 Å into the Si₀.₅Ge₀.₅ from interface 2", "bonds_angstrom": {"Si59": 2.385, "Si55": 2.385, "Si40": 2.394, "Ge34": 2.425}, "iao_charge": -0.07, "Ge 2p shift, eV": {"HSE06": 0.0, "r²SCAN": 0.0, "PBEsol": 0.0}, "parts_of_PBEsol's_shift_eV": {"initial_state": -0.01, "final_state": 0.01}}, {"atom": "Ge53", "place": "7.7 Å into the Si₀.₅Ge₀.₅ from interface 2", "bonds_angstrom": {"Si46": 2.383, "Ge63": 2.423, "Ge70": 2.426, "Ge42": 2.428}, "iao_charge": -0.02, "Ge 2p shift, eV": {"HSE06": 0.01, "r²SCAN": 0.01, "PBEsol": 0.01}, "parts_of_PBEsol's_shift_eV": {"initial_state": 0.02, "final_state": -0.01}}, {"atom": "Ge60", "place": "7.7 Å into the Si₀.₅Ge₀.₅ from interface 2", "bonds_angstrom": {"Ge70": 2.416, "Ge45": 2.425, "Ge65": 2.429, "Ge50": 2.433}, "iao_charge": 0.01, "Ge 2p shift, eV": {"HSE06": 0.03, "r²SCAN": 0.03, "PBEsol": 0.03}, "parts_of_PBEsol's_shift_eV": {"initial_state": 0.05, "final_state": -0.02}}], "agreement_of_the_functionals_on_those_shifts": {"margin": 0.1, "all methods": {"on_each_atom's_sign": {"agree": 0, "disagree": 0, "too_close_to_tell": 9}, "on_each_pair's_order": {"agree": 0, "disagree": 0, "too_close_to_tell": 36}}, "r²SCAN against HSE06": {"on_each_atom's_sign": {"agree": 0, "disagree": 0, "too_close_to_tell": 9}, "on_each_pair's_order": {"agree": 0, "disagree": 0, "too_close_to_tell": 36}, "mean_difference": 0.00444, "mean_absolute_difference_as_percent_of_the_mean_size": null, "mean_absolute_difference_in_changes_between_atoms_as_percent_of_their_mean_size": null}, "PBEsol against HSE06": {"on_each_atom's_sign": {"agree": 0, "disagree": 0, "too_close_to_tell": 9}, "on_each_pair's_order": {"agree": 0, "disagree": 0, "too_close_to_tell": 36}, "mean_difference": -0.00111, "mean_absolute_difference_as_percent_of_the_mean_size": null, "mean_absolute_difference_in_changes_between_atoms_as_percent_of_their_mean_size": null}}, "PBEsol's initial-state shifts of all the Ge atoms, with no hole": [{"layer": "Si₀.₅Ge₀.₅", "bonded_to": "four Ge", "atoms": 3, "mean_eV": 0.04, "range_eV": [0.03, 0.05]}, {"layer": "Si₀.₅Ge₀.₅", "bonded_to": "three Ge and one Si", "atoms": 13, "mean_eV": 0.01, "range_eV": [0.0, 0.02]}, {"layer": "Si₀.₅Ge₀.₅", "bonded_to": "two Ge and two Si", "atoms": 22, "mean_eV": 0.0, "range_eV": [-0.02, 0.03]}, {"layer": "Si₀.₅Ge₀.₅", "bonded_to": "three Si and one Ge", "atoms": 15, "mean_eV": -0.02, "range_eV": [-0.03, -0.01]}, {"layer": "Si₀.₅Ge₀.₅", "bonded_to": "four Si", "atoms": 7, "mean_eV": -0.02, "range_eV": [-0.03, -0.01]}], "median minutes for one hole on 32 CPUs, with each functional starting from the last one's orbitals": {"PBEsol": 4.5, "r²SCAN": 6.3, "HSE06": 42.8}, "run_times": ["single points of the ground state in VASP, in PBEsol, then r²SCAN, then HSE06 (240 atoms): 4,294 s on 32 vCPUs (AMD EPYC).", "single points with a core hole in VASP, in PBEsol, then r²SCAN, then HSE06, 9 runs (240 atoms): 2,397 to 5,105 s each on 32 vCPUs (AMD EPYC, Intel Xeon)."]}